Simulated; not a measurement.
{"formula": "CaNb2Ru3", "space_group": "P4/mmm", "property": "electron–phonon coupling and superconductivity", "method": {"name": "Harmonic phonons and their coupling to the electrons by linear response in r²SCAN, without spin–orbit coupling, and then the isotropic Eliashberg equations, with an assumed μ* of 0.13, the conventional value (arXiv:cond-mat/9604124), which we take at the phonons' root mean square energy", "program": "dft", "known_error": "In our tests on 39 superconductors it gave 0.3 to 5.5 times the measured transition temperature, and typically 1.3 times, on 20 its λ was typically 1.5 times the value inferred from experiment, and a few metals that hardly superconduct, or don't, got transitions of up to 12 K."}, "notes": ["The mesh of phonons stands for a supercell 13 Å wide. The electrons' smearing of 0.4 eV, with which the phonons were calculated, can hide a weak charge-density wave. For the sums over the Fermi surface, the phonons and their coupling were interpolated onto a much denser mesh.", "The anisotropic transition temperature is from equations that let the gap vary over the Fermi surface, and follow the density of states away from the Fermi level.", "With an eighth of the points on the mesh for the Fermi surface, λ comes out within 1%. The full mesh's density of states is within 3% of the converged one. The phonons' own mesh wasn't refined. At q = (0, 0, 0.5), q = (0.5, 0, 0.5) and q = (0.5, 0.5, 0.5) in the reciprocal axes of the cell that is given, where a distortion would double the primitive cell, the phonons are merely interpolated, so an instability there could be missed.", "A transition temperature of zero means that none was found down to 0.1 K."], "caution": "Some of these results are doubtful; see the notes after them.", "values": {"electron_phonon_coupling_lambda": 0.22, "lambda_by_the_element_that_moves": {"Ca": 0.03, "Nb": 0.08, "Ru": 0.12}, "three_lowest_branches_share_of_lambda_percent": 18, "most_strongly_coupled_share_of_the_zone_that_gives_half_of_lambda_percent": 16, "superconducting_temperature_K": 0.0, "superconducting_temperature_at_other_mu_star_K": {"0.10": 0, "0.16": 0}, "superconducting_temperature_anisotropic_K": 0.13, "sommerfeld_coefficient_with_phonon_enhancement_mJ_per_K2_per_mol_of_formula_units": 5.6, "states_of_both_spins_at_fermi_level_per_eV_per_atom": 0.32, "plasma_energy_eV": 2.4, "root_mean_square_fermi_speed_1e6_m_per_s": 0.34, "coupling_weighted_logarithmic_mean_phonon_energy_meV": 18, "coupling_weighted_root_mean_square_phonon_energy_meV": 21, "lambda_times_mean_square_phonon_energy_meV2": 97, "phonon_energy_below_which_half_of_lambda_lies_meV": 19, "highest_phonon_energy_meV": 34}, "structure": {"cell": {"a": 3.185, "c": 10.195}, "sites": [["Ca", "1a", 0, 0, 0], ["Nb", "2g", 0, 0, 0.3385], ["Ru", "1d", 0.5, 0.5, 0.5], ["Ru", "2h", 0.5, 0.5, 0.2073]], "relaxed_in": "r²SCAN", "starting_structure": "a calculated one from the Alexandria database"}, "ground_state": {"method": "r²SCAN", "program": "dft", "energy_above_hull_meV_per_atom": 9, "magnetic_order": "none"}, "notes_on_the_results": {"notes": ["A run warned that the anisotropic equations gave gaps of both signs. An assumed μ* can then stand for too little repulsion, so their transition temperature may be too high."]}, "run_times": {"this_property": ["r²SCAN single point, 2 runs (6 atoms): 5 s (100 k-points) and 13 s (864 k-points) on 4 vCPUs (Intel Xeon).", "r²SCAN relaxation (6 atoms, 384 k-points, 2 steps): 12 s on 4 vCPUs (Intel Xeon).", "r²SCAN DFPT electron–phonon coupling with its ground state, Boltzmann resistivity and Eliashberg equations (6 atoms, 432 k-points, 16-point q-mesh, 8,192-point fine k- and q-mesh): 17 min on 60 vCPUs (Intel Xeon).", "Together these used 17 vCPU-hours."]}}